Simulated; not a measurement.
{"formula": "SrY2Se3", "space_group": "P-3m1", "property": "phonon-limited electrical resistivity", "method": {"name": "Harmonic phonons and their coupling to the electrons by linear response in r²SCAN, without spin–orbit coupling, and then the Boltzmann equation, whose result our own script scales to the converged plasma energy", "program": "dft", "known_error": "In our tests it gave 0.35 to 1.6 times the measured resistivities of 37 compounds, and typically 0.85 times."}, "notes": ["The mesh of phonons stands for a supercell 13 Å wide. The electrons' smearing of 0.4 eV, with which the phonons were calculated, can hide a weak charge-density wave. For the sums over the Fermi surface, the phonons and their coupling were interpolated onto a much denser mesh.", "The resistivity that is given without an axis is the inverse of the conductivity's mean over directions, the mean free path is a mean too, and the plasma energy a root mean square.", "In our tests on 20 superconductors, λ in r²SCAN was typically 1.5 times the value inferred from experiment."], "caution": "Some of these results are doubtful; see the notes after them.", "values": {"resistivity_300K_microohm_cm": 74, "resistivity_by_axis_300K_microohm_cm": {"a": 56, "c": 210}, "resistivity_rise_300K_percent_per_K": 0.35, "resistivity_77K_microohm_cm": 14, "resistivity_of_8nm_wire_along_best_of_three_axes_300K_microohm_cm": 78, "current_weighted_mean_free_path_300K_nm": 4.4, "drude_lifetime_300K_fs": 7.1, "electronic_thermal_conductivity_by_wiedemann_franz_300K_W_per_m_K": 9.9, "plasma_energy_eV": 3.1, "plasma_energy_by_axis_eV": {"a": 3.6, "c": 1.6}, "root_mean_square_fermi_speed_1e6_m_per_s": 0.51, "states_of_both_spins_at_fermi_level_per_eV_per_atom": 0.36, "electron_phonon_coupling_lambda": 0.48, "transport_electron_phonon_coupling": 0.62, "phonon_energy_below_which_half_of_the_transport_coupling_lies_meV": 11, "phonon_energy_below_which_half_of_the_resistivity_at_77K_lies_meV": 10}, "structure": {"cell": {"a": 4.157, "c": 10.225}, "sites": [["Sr", "1a", 0, 0, 0], ["Y", "2d", "1/3", "2/3", 0.3497], ["Se", "1b", 0, 0, 0.5], ["Se", "2d", "1/3", "2/3", 0.8159]], "relaxed_in": "r²SCAN+rVV10", "starting_structure": "a calculated one from the Open Quantum Materials Database"}, "ground_state": {"method": "r²SCAN+rVV10", "program": "dft", "energy_above_hull_meV_per_atom": 8, "magnetic_order": "none"}, "notes_on_the_results": {"notes": ["The values aren't for the structure given, but for the one to which it relaxes again in r²SCAN without dispersion forces, where its volume is 1.4% larger.", "In μΩ cm, the resistivity is 1207 times the transport coupling, λ_tr, over the square of the plasma energy in eV, times 0.98 for how fully 300 K excites the phonons, and times 0.95 for the rest: the current favours the states that scatter least, and the bands change within kT of the Fermi level. The rise with temperature and the value at 77 K are by Ziman's formula, which at 77 K lay 10 to 80% above the full Boltzmann equation in our tests.", "The wire is a square one along a, the best of three directions at right angles, whose walls scatter every electron diffusely. Wires in other directions may differ: in our two tests on cubic metals, they gave up to 7% more in NiAl, and about twice as much in ReO₃.", "The mean free path isn't scaled to the converged plasma energy, and its convergence with the mesh for the Fermi surface wasn't checked. With an eighth of the points on the mesh for the Fermi surface, the resistivity comes out 1% lower, and the wire's differs by 1%. The full mesh's density of states is within 3% of the converged one. The phonons' own mesh wasn't refined. The phonons were calculated directly at none of the wavevectors that would double the primitive cell, so an instability there could be missed."]}, "run_times": {"this_property": ["r²SCAN single point, 2 runs (6 atoms): 6 s (72 k-points) and 15 s (576 k-points) on 4 vCPUs (Intel Xeon).", "r²SCAN relaxation (6 atoms, 243 k-points, 5 steps): 17 s on 4 vCPUs (Intel Xeon).", "r²SCAN DFPT electron–phonon coupling with its ground state, Boltzmann resistivity and Eliashberg equations (6 atoms, 243 k-points, 9-point q-mesh, 4,608-point fine k- and q-mesh): 14 min on 60 vCPUs (Intel Xeon).", "Together these used 14 vCPU-hours."]}}